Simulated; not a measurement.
{"formula": "Li3InF6", "space_group": "P2_1/c", "property": "band gap", "method": {"name": "HSE06, without phonons or spin–orbit coupling, but for the values that name the coupling", "program": "dft"}, "notes": ["HSE06's band edges were sought on its k-mesh, at points where the ground state's bands lie at or near their edges, and where its own levels pointed to a narrower gap. So a place that symmetry doesn't fix is usually taken from those bands, and is only rough.", "Coordinates of k are in the reciprocal axes of the conventional cell."], "values": {"band_gap_eV": 7.69, "gap_type": "indirect", "valence_top_at": "near k = (0, 0.14, 0)", "conduction_bottom_at": "Γ", "least_direct_gap_eV": 7.74, "least_direct_gap_at": "Γ", "band_gap_with_spin_orbit_eV": 7.7}, "structure": {"cell": {"a": 5.154, "b": 5.179, "c": 9.444, "beta": 122.43}, "sites": [["Li", "2a", 0, 0, 0], ["Li", "4e", 0.239, 0.023, 0.7333], ["In", "2d", 0.5, 0, 0.5], ["F", "4e", 0.0935, 0.1796, 0.4393], ["F", "4e", 0.2354, 0.6692, 0.4044], ["F", "4e", 0.4109, 0.1188, 0.2653]], "relaxed_in": "r²SCAN", "starting_structure": "a calculated one from the Alexandria database"}, "ground_state": {"method": "r²SCAN", "program": "dft", "energy_above_hull_meV_per_atom": 43, "band_gap_eV": 6.24, "magnetic_order": "none"}, "notes_on_the_results": {"notes": ["At their nearest, the two edges' k-points lie 0.17 Å⁻¹ apart.", "The gap with spin–orbit coupling is HSE06's, plus the 0.01 eV that the coupling adds to the gap in r²SCAN on this structure."], "on_the_method": {"known_error": "In our tests on 19 halides to which it gave over 6 eV, HSE06 was 2 eV narrower than the measured gap on average."}}, "run_times": {"this_property": ["HSE06 single point with band energies (20 atoms, 24 k-points, bands at 7 k-points): 11 s on 16 vCPUs (Intel Xeon).", "r²SCAN+SOC single point with band energies (20 atoms, 48 k-points, with a search for the band edges over many further k-points): 6 s on 16 vCPUs (AMD EPYC).", "Together these used 4.5 vCPU-minutes.", "Of these, the runs added for a study of the band edges with spin–orbit coupling (methods run: r²SCAN+SOC) used 96 vCPU-seconds.", "A calculation may also rest on runs that weren't added for it."]}}